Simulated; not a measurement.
{"formula": "AgCoF4", "space_group": "C2/m", "property": "magnetic ground state among collinear orders", "method": {"name": "r²SCAN+U (U = 2.3 eV on Co)", "program": "dft", "known_error": "On oxides and halides with a U in our tests, it told rightly whether a magnet has a net moment or is an antiferromagnet in 158 of 184, missed measured ordered moments by 0.3 μB on average, and gave an order to 10 of 11 that really have none. Its competing phases and elements may have used any of our builds. Put on one zero, their energies agreed within 0.13 meV per atom in nine of ten, but about one magnetic run in fifty ended in another state."}, "notes": ["The moments are spins alone, and a site's is that within a sphere whose radius is about 0.4 of its atom's shortest bond.", "A label such as F3 counts that element's sites, in the structure's order.", "In our tests on five chlorides and bromides, the gap in r²SCAN with a U was up to 1.5 eV too narrow. We have tested no fluoride, whose gap may be several eV too narrow."], "caution": "Some of these results are doubtful; see the notes after them.", "structure": {"cell": {"a": 11.753, "b": 3.894, "c": 8.283, "beta": 120.92}, "sites": [["Ag", "4i", 0.1544, -0.5, 0.11], ["Co", "4i", -0.0072, 0, 0.6804], ["F", "4i", 0.1439, 0, 0.2767], ["F", "4i", 0.1378, 0, 0.9327], ["F", "4i", 0.1207, 0, 0.601], ["F", "4i", 0.5055, 0, 0.3097]], "relaxed_in": "r²SCAN+U (U = 2.3 eV on Co)", "starting_structure": "a calculated one from the Alexandria database"}, "values": {"magnetic_order": "antiferromagnetic", "kind_of_order_is_decided_in_this_method": true, "net_moment_μB_per_formula_unit": 0.0, "site_moments_μB": {"Co": [3.04, -3.04], "F3": [0.04, -0.04], "F1": [0.18, -0.18], "F2": [0.11, -0.11]}, "list_of_orders": [{"order": "the ground state's order (spins opposed in all of the Co–Co pairs at 3.08 Å, all at 3.89 Å, all at 5.21 Å and half at 5.27 Å)", "energy_meV_per_magnetic_atom": -61}, {"order": "spins opposed in all of the Co–Co pairs at 3.08 Å, all at 3.89 Å, none at 5.21 Å and half at 5.27 Å", "energy_meV_per_magnetic_atom": -61}, {"order": "spins opposed in none of the Co–Co pairs at 3.08 Å, all at 3.89 Å, none at 5.21 Å and half at 5.27 Å", "energy_meV_per_magnetic_atom": -56}, {"order": "spins opposed in all of the Co–Co pairs at 3.08 Å, none at 3.89 Å, all at 5.21 Å and all at 5.27 Å", "energy_meV_per_magnetic_atom": -6.8}, {"order": "parallel spins", "energy_meV_per_magnetic_atom": 0}]}, "ground_state": {"method": "r²SCAN+U", "program": "dft", "energy_above_hull_meV_per_atom": 29}, "notes_on_the_results": {"notes": ["By their coarse meshes of k-points, the list's energies can be several meV off.", "The crystal's relaxation moved far from the starting structure.", "The crystal lies 29 meV per atom above another structure of this formula, one built by analogy with a form of AgPdF₄, in space group P2_1/c.", "Spins are opposed in all of the Co–Co pairs at 3.08 Å and in all at 3.89 Å. The pairs that F bridges at over 140° are Co–F–Co at 3.89 Å (176°), all opposed.", "This is the lowest state found from 34 collinear starts. The list's distances and energies, per Co, are from rougher runs with fewer k-points, on one structure close to the final one. With the two compared states relaxed and with the full k-points, this state lies 58 meV per Co below parallel spins. The list leaves out further states, from −6.5 up.", "Parallel spins gain 193 meV per Co by a distortion that changes the crystal's symmetry, to which an opposed order led, and the comparison allows for that.", "The electrons with a U may settle in several states, and this is the lowest that a search found in this cell. The orbitals with a U have less symmetry than the starting structure, and the atoms were free to follow."]}}